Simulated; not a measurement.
{"formula": "Ga2TiO5", "space_group": "Cmcm", "property": "large polarons", "method": {"name": "r²SCAN, by Fröhlich's model and Feynman's solution of it, from the band masses, the Born charges and the vibrations at Γ", "program": "dft", "known_error": "In our tests on six simple semiconductors and halides, the electrons' coupling lay within 20% of the value that follows from measurements in five (listed by Devreese, arXiv:cond-mat/0004497) and was half of it in CuCl (whose measured phonon we took from memory), and holes, edges of d or f bands and compounds of Pb, Bi or Po weren't tested."}, "notes": ["Masses are in electron masses, at the polar phonons' energy from each band edge, and α is the Fröhlich coupling. The model leaves out short-range forces, which can trap a carrier whatever its α.", "Here k is in the reciprocal vectors of the cell that is given.", "The remaining notes are on the crystal's structure and ground state.", "In a wide-gap oxide of Ti, V, Nb, Ta, Mo or W, the gap in r²SCAN is typically 0 to 15% below the measured edge of absorption, by our tests."], "caution": "Some of these results are doubtful; see the notes after them.", "structure": {"cell": {"a": 3.618, "b": 9.808, "c": 9.999}, "sites": [["Ga", "8f", 0, 0.1375, 0.0577], ["Ti", "4c", 0, 0.8217, 0.25], ["O", "4c", 0, 0.2507, 0.25], ["O", "8f", 0, 0.0459, 0.6186], ["O", "8f", 0, 0.3076, 0.5751]], "relaxed_in": "r²SCAN", "starting_structure": "a calculated one from the Materials Project"}, "values": {"electron_frohlich_coupling": 3.34, "electron_polaron_binding_meV": 249, "electron_polaron_mass_m_e": 3.7, "hole_frohlich_coupling": 3.23, "hole_polaron_binding_meV": 240, "hole_polaron_mass_m_e": 3.5, "mean_longitudinal_polar_phonon_meV": 71}, "ground_state": {"method": "r²SCAN", "program": "dft", "energy_above_hull_meV_per_atom": 43, "magnetic_order": "none"}, "notes_on_the_results": {"notes": ["ε∞ is 4.39 and ε₀ is 28.0, and 1/ε∞ − 1/ε₀, as a mean over directions, is 0.182. The longitudinal polar modes that screen most lie between 28 and 105 meV. One mean stands for them only roughly.", "Electrons, at Γ: the conductivity mass is 1.7, and α uses ⟨√m⟩² = 1.7. Summed over the polar modes, α is 3.34, and with a mean phonon of 71 meV the length √(ħ/2mω) is 5.7 Å. The polaron is bound by 249 meV, and its mass is 3.7. So heavy a carrier, with so short a length, may really be a small polaron, which this model doesn't describe.", "Holes, at a point near k = (0.44, 0.68, 0): the conductivity mass is 1.6, and α uses ⟨√m⟩² = 1.6. Summed over the polar modes, α is 3.23, and with a mean phonon of 71 meV the length √(ħ/2mω) is 5.9 Å. The polaron is bound by 240 meV, and its mass is 3.5. With the band's anisotropy, the coupling adds to the polaron's mass, to first order, as α = 3.66 would in a round band. By direction and band, the masses run from about 1.1 to 4.7 or more, so one mass stands for them only roughly. So heavy a carrier, with so short a length, may really be a small polaron, which this model doesn't describe. Another valley at Γ, 0.09 eV further from the gap, is left out.", "Each band within 0.12 eV of an edge is calculated out to 0.4 Å⁻¹ from it, and interpolated smoothly between the calculated directions. The conductivity mass is from the carriers' mean squared speed in those bands, by Boltzmann's weights. Their kT is set to two fifths of the phonons' energy, so that a parabolic band's current would be carried at that energy.", "For the coupling and the range of masses, a band is taken as a parabola in each direction, which understates α and the polaron's mass where it flattens further out. Where it doesn't reach the phonons' energy, the parabola is fitted where it comes nearest to that, and is rough. In the coupling, a split-off band counts by its Boltzmann factor at 300 K, or is left out if it's over 0.04 eV away and flat in some direction. A polaron's mass is the conductivity mass times the factor that Feynman's whole solution gives for the ellipsoid that best fits its band."]}, "run_times": {"this_property": ["r²SCAN DFPT Γ-point phonons, permittivity and Born charges with their ground state (16 atoms, 80 k-points, further k-points of its own for the field's response): 30 s on 16 vCPUs (AMD EPYC).", "r²SCAN single point with band energies, 5 runs (16 atoms, 80 k-points): from 8 s (bands at 1 k-point) to 31 s (bands at 197 k-points) on 4 vCPUs, summing to 73 s.", "r²SCAN single point with band energies (16 atoms, 80 k-points, bands at 197 k-points): 11 s on 16 vCPUs (AMD EPYC).", "Together these used 16 vCPU-minutes."]}}